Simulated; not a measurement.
{"material": "amorphous Si₀.₉B₀.₁O₀.₇₈N₀.₇₈ on 4H-SiC", "family": "amorphous insulators on GaN and silicon carbide", "design": {"channel": "4H-SiC", "host": "Si", "guest": "B", "share": 0.1, "nitrogen": 0.5}, "what": "one periodic stack of amorphous Si₀.₉B₀.₁O₀.₇₈N₀.₇₈ and 4H-SiC(0001), with two interfaces", "formula": "B5C120H24N43O43Si164", "method": "Quenched from the melt with the learned potential PET-MAD, and partly relaxed in r²SCAN with the channel's inner planes held. The barriers use this stack's line-up, HSE06 edges for the channel, and dielectric-dependent PBE0 edges for the vibrating glass. The channel is two mirrored halves, whose backs are capped with hydrogen and face each other across a gap.", "check_against_measurements": {"summary": "Barriers for holes were compared with 18 photoemission values from three groups, mostly of simple oxides on GaN. A change of insulator within one group's values was 0.63 eV off, against 1.03 eV for predicting no change, but among the metal oxides alone it was hardly better than predicting no change. Barriers for electrons failed the same check (1.6 eV off, no better than no change), and oxynitrides, the interface's own dipole and the other properties are unchecked.", "properties": {"barrier for holes": {"bar": "missed, with an error in a change of 0.63 eV, where 0.5 was allowed and predicting no change gives 1.03", "least_change_taken_as_resolved": "0.65 eV"}}, "failed": {"barrier for electrons": "an error in a change of 1.63 eV, against a bar of 0.50 and 1.60 for predicting no change"}}, "known_limit": "Against 12 measured cases on GaN and SiC, ten of this method's conduction edges were within about 0.8 eV, as often high as low. MgO's was about 3 eV too low, and that of an oxide of Al and Ti 1.5 eV too high. So a change in the barrier for electrons between insulators was no better than predicting none.", "caveats": ["By our own rule, a cell is partly crystallised if its cations' strongest Bragg peak is over half a perfect crystal's. Glassy ones have 0.15 to 0.4 of it, and some lie between.", "The hybrid's gaps of these glasses can miss those of real films by about 2 eV either way. Silica's is 9.9 eV against a measured 8.9 (Afanas'ev and Stesmans, 2000), and MgO's barriers on GaN are 2.3 eV for holes and 0.1 for electrons, against a measured 1.2 and 2.8 (Supardan and colleagues, 2019)."], "against_photoemission": "This very pair wasn't compared. In the check's SiO₂ on 4H-SiC, the insulator's conduction edge over the channel's valence edge is 0.13 eV above one group's measured value, and the barrier for holes is 0.88 eV above one group's measured value. Nitrogen moves the valence edge, and this design may miss by another amount.", "quench_ps": 13.8, "partly_crystallised": false, "strongest_bragg_peak_of_the_cations": 0.19, "barriers_ev": {"electrons": 2.48, "holes": 0.377}, "r2scan_gap_at_one_k_point_ev": 0.04, "largest_force_left_ev_angstrom": 0.104, "structure_from_learned_potential": {"lattice_angstrom": [[9.228, 5.328, 0.0], [-9.228, 5.328, 0.0], [0.0, 0.0, 47.445]], "sites_fractional": [["Si", 0.0066, 0.5025, 0.5773], ["Si", 0.1735, 0.8373, 0.5788], ["Si", 0.9913, 0.9902, 0.5803], ["Si", 0.1753, 0.3431, 0.5815], ["Si", 0.365, 0.6822, 0.5781], ["Si", 0.3383, 0.1717, 0.5793], ["Si", 0.5058, 0.5035, 0.5702], ["Si", 0.6485, 0.825, 0.5757], ["Si", 0.5045, 0.0062, 0.5771], ["Si", 0.6706, 0.3385, 0.5758], ["Si", 0.8347, 0.6659, 0.5746], ["Si", 0.8312, 0.1755, 0.5783], ["C", 0.179, 0.6706, 0.5672], ["C", 0.3363, 0.0057, 0.5653], ["C", 0.1646, 0.1669, 0.5685], ["C", 0.3385, 0.5043, 0.5646], ["C", 0.5022, 0.8454, 0.5605], ["C", 0.5024, 0.3352, 0.5632], ["C", 0.6699, 0.6704, 0.5621], ["C", 0.8272, 0.9991, 0.5679], ["C", 0.6678, 0.1718, 0.5633], ["C", 0.839, 0.5019, 0.5633], ["C", 0.0038, 0.8343, 0.5645], ["C", 0.0066, 0.3351, 0.5654], ["Si", 0.1697, 0.6678, 0.5254], ["Si", 0.3335, 0.0009, 0.525], ["Si", 0.1654, 0.1661, 0.5261], ["Si", 0.3328, 0.5005, 0.524], ["Si", 0.4995, 0.8354, 0.5226], ["Si", 0.5001, 0.333, 0.5233], ["Si", 0.6672, 0.6675, 0.5227], ["Si", 0.8321, 0.0002, 0.5255], ["Si", 0.6668, 0.1671, 0.5241], ["Si", 0.8347, 0.4999, 0.5239], ["Si", 0.0016, 0.8342, 0.5246], ["Si", 0.0015, 0.3332, 0.5251], ["C", 0.1667, 0.5, 0.5114], ["C", 0.3333, 0.8333, 0.5114], ["C", 0.1667, 1.0, 0.5114], ["C", 0.3333, 0.3333, 0.5114], ["C", 0.5, 0.6667, 0.5114], ["C", 0.5, 0.1667, 0.5114], ["C", 0.6667, 0.5, 0.5114], ["C", 0.8333, 0.8333, 0.5114], ["C", 0.6667, 1.0, 0.5114], ["C", 0.8333, 0.3333, 0.5114], ["C", 0.0, 0.6667, 0.5114], ["C", 0.0, 0.1667, 0.5114], ["Si", 0.1667, 0.5, 0.4715], ["Si", 0.3333, 0.8333, 0.4715], ["Si", 0.1667, 1.0, 0.4715], ["Si", 0.3333, 0.3333, 0.4715], ["Si", 0.5, 0.6667, 0.4715], ["Si", 0.5, 0.1667, 0.4715], ["Si", 0.6667, 0.5, 0.4715], ["Si", 0.8333, 0.8333, 0.4715], ["Si", 0.6667, 1.0, 0.4715], ["Si", 0.8333, 0.3333, 0.4715], ["Si", 0.0, 0.6667, 0.4715], ["Si", 0.0, 0.1667, 0.4715], ["C", 0.1667, 0.6667, 0.4582], ["C", 0.3333, 0.0, 0.4582], ["C", 0.1667, 0.1667, 0.4582], ["C", 0.3333, 0.5, 0.4582], ["C", 0.5, 0.8333, 0.4582], ["C", 0.5, 0.3333, 0.4582], ["C", 0.6667, 0.6667, 0.4582], ["C", 0.8333, 0.0, 0.4582], ["C", 0.6667, 0.1667, 0.4582], ["C", 0.8333, 0.5, 0.4582], ["C", 0.0, 0.8333, 0.4582], ["C", 0.0, 0.3333, 0.4582], ["Si", 0.1667, 0.6667, 0.4184], ["Si", 0.3333, 0.0, 0.4184], ["Si", 0.1667, 0.1667, 0.4184], ["Si", 0.3333, 0.5, 0.4184], ["Si", 0.5, 0.8333, 0.4184], ["Si", 0.5, 0.3333, 0.4184], ["Si", 0.6667, 0.6667, 0.4184], ["Si", 0.8333, 0.0, 0.4184], ["Si", 0.6667, 0.1667, 0.4184], ["Si", 0.8333, 0.5, 0.4184], ["Si", 0.0, 0.8333, 0.4184], ["Si", 0.0, 0.3333, 0.4184], ["C", 1.0, 0.5, 0.4052], ["C", 0.1667, 0.8333, 0.4052], ["C", 0.0, 0.0, 0.4052], ["C", 0.1667, 0.3333, 0.4052], ["C", 0.3333, 0.6667, 0.4052], ["C", 0.3333, 0.1667, 0.4052], ["C", 0.5, 0.5, 0.4052], ["C", 0.6667, 0.8333, 0.4052], ["C", 0.5, 1.0, 0.4052], ["C", 0.6667, 0.3333, 0.4052], ["C", 0.8333, 0.6667, 0.4052], ["C", 0.8333, 0.1667, 0.4052], ["Si", 1.0, 0.5, 0.3653], ["Si", 0.1667, 0.8333, 0.3653], ["Si", 0.0, 0.0, 0.3653], ["Si", 0.1667, 0.3333, 0.3653], ["Si", 0.3333, 0.6667, 0.3653], ["Si", 0.3333, 0.1667, 0.3653], ["Si", 0.5, 0.5, 0.3653], ["Si", 0.6667, 0.8333, 0.3653], ["Si", 0.5, 1.0, 0.3653], ["Si", 0.6667, 0.3333, 0.3653], ["Si", 0.8333, 0.6667, 0.3653], ["Si", 0.8333, 0.1667, 0.3653], ["C", 0.1667, 0.6667, 0.352], ["C", 0.3333, 0.0, 0.352], ["C", 0.1667, 0.1667, 0.352], ["C", 0.3333, 0.5, 0.352], ["C", 0.5, 0.8333, 0.352], ["C", 0.5, 0.3333, 0.352], ["C", 0.6667, 0.6667, 0.352], ["C", 0.8333, 0.0, 0.352], ["C", 0.6667, 0.1667, 0.352], ["C", 0.8333, 0.5, 0.352], ["C", 0.0, 0.8333, 0.352], ["C", 0.0, 0.3333, 0.352], ["H", 0.1667, 0.6667, 0.3295], ["H", 0.3333, 0.0, 0.3295], ["H", 0.1667, 0.1667, 0.3295], ["H", 0.3333, 0.5, 0.3295], ["H", 0.5, 0.8333, 0.3295], ["H", 0.5, 0.3333, 0.3295], ["H", 0.6667, 0.6667, 0.3295], ["H", 0.8333, 0.0, 0.3295], ["H", 0.6667, 0.1667, 0.3295], ["H", 0.8333, 0.5, 0.3295], ["H", 0.0, 0.8333, 0.3295], ["H", 0.0, 0.3333, 0.3295], ["Si", 0.9952, 0.4981, 0.0], ["Si", 0.1629, 0.8271, 0.9982], ["Si", 0.0075, 0.0066, 0.9983], ["Si", 0.1711, 0.3349, 0.0008], ["Si", 0.326, 0.66, 0.0013], ["Si", 0.3357, 0.1683, 0.0011], ["Si", 0.5091, 0.5029, 0.9998], ["Si", 0.6624, 0.8404, 0.997], ["Si", 0.5014, 0.0077, 0.9979], ["Si", 0.6648, 0.337, 1.0], ["Si", 0.834, 0.6717, 0.0007], ["Si", 0.835, 0.1721, 0.0002], ["C", 0.1621, 0.664, 0.0139], ["C", 0.3319, 0.9977, 0.0117], ["C", 0.1691, 0.1681, 0.0141], ["C", 0.3387, 0.5006, 0.0131], ["C", 0.4961, 0.836, 0.0113], ["C", 0.501, 0.3339, 0.014], ["C", 0.6681, 0.6759, 0.0124], ["C", 0.8348, 0.0024, 0.0106], ["C", 0.6667, 0.1699, 0.0129], ["C", 0.8305, 0.5011, 0.0138], ["C", 0.0031, 0.8379, 0.0121], ["C", 0.0027, 0.3356, 0.0131], ["Si", 0.1653, 0.6662, 0.0533], ["Si", 0.333, 0.9988, 0.0525], ["Si", 0.167, 0.1665, 0.0534], ["Si", 0.3345, 0.4999, 0.0531], ["Si", 0.4995, 0.8343, 0.0524], ["Si", 0.5006, 0.3336, 0.0535], ["Si", 0.6668, 0.6691, 0.0526], ["Si", 0.8336, 0.9998, 0.0522], ["Si", 0.6662, 0.1673, 0.053], ["Si", 0.8324, 0.4997, 0.0533], ["Si", 0.0011, 0.8345, 0.0526], ["Si", 0.0005, 0.3339, 0.0531], ["C", 0.1667, 0.5, 0.0662], ["C", 0.3333, 0.8333, 0.0662], ["C", 0.1667, 1.0, 0.0662], ["C", 0.3333, 0.3333, 0.0662], ["C", 0.5, 0.6667, 0.0662], ["C", 0.5, 0.1667, 0.0662], ["C", 0.6667, 0.5, 0.0662], ["C", 0.8333, 0.8333, 0.0662], ["C", 0.6667, 1.0, 0.0662], ["C", 0.8333, 0.3333, 0.0662], ["C", 0.0, 0.6667, 0.0662], ["C", 0.0, 0.1667, 0.0662], ["Si", 0.1667, 0.5, 0.1061], ["Si", 0.3333, 0.8333, 0.1061], ["Si", 0.1667, 1.0, 0.1061], ["Si", 0.3333, 0.3333, 0.1061], ["Si", 0.5, 0.6667, 0.1061], ["Si", 0.5, 0.1667, 0.1061], ["Si", 0.6667, 0.5, 0.1061], ["Si", 0.8333, 0.8333, 0.1061], ["Si", 0.6667, 1.0, 0.1061], ["Si", 0.8333, 0.3333, 0.1061], ["Si", 0.0, 0.6667, 0.1061], ["Si", 0.0, 0.1667, 0.1061], ["C", 0.1667, 0.6667, 0.1194], ["C", 0.3333, 0.0, 0.1194], ["C", 0.1667, 0.1667, 0.1194], ["C", 0.3333, 0.5, 0.1194], ["C", 0.5, 0.8333, 0.1194], ["C", 0.5, 0.3333, 0.1194], ["C", 0.6667, 0.6667, 0.1194], ["C", 0.8333, 0.0, 0.1194], ["C", 0.6667, 0.1667, 0.1194], ["C", 0.8333, 0.5, 0.1194], ["C", 0.0, 0.8333, 0.1194], ["C", 0.0, 0.3333, 0.1194], ["Si", 0.1667, 0.6667, 0.1592], ["Si", 0.3333, 0.0, 0.1592], ["Si", 0.1667, 0.1667, 0.1592], ["Si", 0.3333, 0.5, 0.1592], ["Si", 0.5, 0.8333, 0.1592], ["Si", 0.5, 0.3333, 0.1592], ["Si", 0.6667, 0.6667, 0.1592], ["Si", 0.8333, 0.0, 0.1592], ["Si", 0.6667, 0.1667, 0.1592], ["Si", 0.8333, 0.5, 0.1592], ["Si", 0.0, 0.8333, 0.1592], ["Si", 0.0, 0.3333, 0.1592], ["C", 1.0, 0.5, 0.1724], ["C", 0.1667, 0.8333, 0.1724], ["C", 0.0, 0.0, 0.1724], ["C", 0.1667, 0.3333, 0.1724], ["C", 0.3333, 0.6667, 0.1724], ["C", 0.3333, 0.1667, 0.1724], ["C", 0.5, 0.5, 0.1724], ["C", 0.6667, 0.8333, 0.1724], ["C", 0.5, 1.0, 0.1724], ["C", 0.6667, 0.3333, 0.1724], ["C", 0.8333, 0.6667, 0.1724], ["C", 0.8333, 0.1667, 0.1724], ["Si", 1.0, 0.5, 0.2123], ["Si", 0.1667, 0.8333, 0.2123], ["Si", 0.0, 0.0, 0.2123], ["Si", 0.1667, 0.3333, 0.2123], ["Si", 0.3333, 0.6667, 0.2123], ["Si", 0.3333, 0.1667, 0.2123], ["Si", 0.5, 0.5, 0.2123], ["Si", 0.6667, 0.8333, 0.2123], ["Si", 0.5, 1.0, 0.2123], ["Si", 0.6667, 0.3333, 0.2123], ["Si", 0.8333, 0.6667, 0.2123], ["Si", 0.8333, 0.1667, 0.2123], ["C", 0.1667, 0.6667, 0.2256], ["C", 0.3333, 0.0, 0.2256], ["C", 0.1667, 0.1667, 0.2256], ["C", 0.3333, 0.5, 0.2256], ["C", 0.5, 0.8333, 0.2256], ["C", 0.5, 0.3333, 0.2256], ["C", 0.6667, 0.6667, 0.2256], ["C", 0.8333, 0.0, 0.2256], ["C", 0.6667, 0.1667, 0.2256], ["C", 0.8333, 0.5, 0.2256], ["C", 0.0, 0.8333, 0.2256], ["C", 0.0, 0.3333, 0.2256], ["H", 0.1667, 0.6667, 0.2481], ["H", 0.3333, 0.0, 0.2481], ["H", 0.1667, 0.1667, 0.2481], ["H", 0.3333, 0.5, 0.2481], ["H", 0.5, 0.8333, 0.2481], ["H", 0.5, 0.3333, 0.2481], ["H", 0.6667, 0.6667, 0.2481], ["H", 0.8333, 0.0, 0.2481], ["H", 0.6667, 0.1667, 0.2481], ["H", 0.8333, 0.5, 0.2481], ["H", 0.0, 0.8333, 0.2481], ["H", 0.0, 0.3333, 0.2481], ["N", 0.4534, 0.1855, 0.9109], ["O", 0.9703, 0.3005, 0.6528], ["N", 0.6606, 0.3353, 0.9594], ["O", 0.6444, 0.8645, 0.9622], ["Si", 0.5017, 0.9546, 0.8352], ["Si", 0.192, 0.1865, 0.9528], ["Si", 0.2546, 0.7247, 0.9463], ["Si", 0.8756, 0.7841, 0.6318], ["O", 0.595, 0.7443, 0.8868], ["N", 0.1945, 0.2351, 0.6595], ["N", 0.3591, 0.852, 0.6553], ["Si", 0.2329, 0.4512, 0.8043], ["Si", 0.8838, 0.3525, 0.6322], ["N", 0.565, 0.0054, 0.8018], ["O", 0.914, 0.4784, 0.8684], ["O", 0.9938, 0.4872, 0.6114], ["Si", 0.5637, 0.1336, 0.7329], ["Si", 0.7277, 0.1606, 0.8947], ["N", 0.2797, 0.1473, 0.8703], ["N", 0.8443, 0.5596, 0.9203], ["O", 0.5946, 0.9187, 0.8578], ["O", 0.2091, 0.0968, 0.7584], ["N", 0.3769, 0.9921, 0.7216], ["O", 0.2145, 0.2253, 0.9197], ["O", 0.293, 0.63, 0.9675], ["Si", 0.9416, 0.6598, 0.7322], ["N", 0.6556, 0.9525, 0.6539], ["N", 0.5145, 0.0358, 0.9599], ["N", 0.3762, 0.5859, 0.7848], ["O", 0.732, 0.2513, 0.7226], ["B", 0.3913, 0.4273, 0.852], ["O", 0.2881, 0.8963, 0.8934], ["N", 0.1301, 0.2806, 0.7914], ["O", 0.1126, 0.7755, 0.7361], ["N", 0.4137, 0.3663, 0.7726], ["O", 0.6129, 0.5773, 0.6982], ["Si", 0.1267, 0.0733, 0.6758], ["N", 0.2202, 0.3827, 0.6176], ["N", 0.7201, 0.7538, 0.6507], ["Si", 0.1396, 0.3566, 0.6527], ["O", 0.2013, 0.9925, 0.6595], ["N", 0.8784, 0.3221, 0.7763], ["Si", 0.7695, 0.9142, 0.6753], ["O", 0.2075, 0.6341, 0.8722], ["N", 0.598, 0.0335, 0.7559], ["O", 0.7018, 0.8469, 0.7058], ["O", 0.2704, 0.1322, 0.8101], ["Si", 0.5656, 0.9265, 0.9408], ["O", 0.5458, 0.5006, 0.9668], ["N", 0.7751, 0.4354, 0.8208], ["N", 0.7218, 0.2021, 0.8627], ["N", 0.9788, 0.7533, 0.653], ["Si", 0.654, 0.4927, 0.8318], ["O", 0.1781, 0.841, 0.6128], ["O", 0.4687, 0.6616, 0.6605], ["O", 0.0444, 0.0383, 0.9638], ["Si", 0.2981, 0.6903, 0.6739], ["O", 0.8397, 0.4449, 0.6538], ["N", 0.1467, 0.7862, 0.9617], ["N", 0.8671, 0.5172, 0.7536], ["N", 0.3694, 0.781, 0.8272], ["O", 0.5987, 0.6447, 0.7512], ["Si", 0.2481, 0.2166, 0.7832], ["O", 0.9391, 0.2982, 0.8278], ["Si", 0.2566, 0.6151, 0.8418], ["N", 0.8393, 0.6649, 0.9651], ["Si", 0.3026, 0.1022, 0.7304], ["Si", 0.691, 0.7058, 0.723], ["B", 0.61, 0.8782, 0.8839], ["O", 0.6671, 0.3479, 0.6101], ["B", 0.4841, 0.9509, 0.7758], ["O", 0.1892, 0.0987, 0.7071], ["O", 0.8164, 0.2083, 0.6115], ["N", 0.5245, 0.7332, 0.6046], ["Si", 0.8622, 0.5813, 0.8844], ["Si", 0.6935, 0.5347, 0.9461], ["N", 0.3438, 0.8255, 0.7686], ["Si", 0.3699, 0.1787, 0.8383], ["Si", 0.1728, 0.5059, 0.7097], ["N", 0.3411, 0.175, 0.9643], ["N", 0.479, 0.2392, 0.7358], ["O", 0.1804, 0.3209, 0.9665], ["Si", 0.5242, 0.009, 0.6467], ["N", 0.2865, 0.6915, 0.7109], ["O", 0.6372, 0.5869, 0.8048], ["N", 0.0271, 0.3901, 0.7238], ["Si", 0.5878, 0.588, 0.8887], ["Si", 0.3218, 0.3107, 0.6336], ["O", 0.9453, 0.0024, 0.6747], ["N", 0.3728, 0.209, 0.6144], ["Si", 0.4846, 0.1756, 0.9471], ["B", 0.5093, 0.3175, 0.7613], ["Si", 0.9722, 0.6398, 0.9478], ["O", 0.8083, 0.6572, 0.6082], ["N", 0.5025, 0.4239, 0.6463], ["Si", 0.9507, 0.5992, 0.6683], ["O", 0.1283, 0.6607, 0.6618], ["Si", 0.9409, 0.2282, 0.7963], ["Si", 0.5129, 0.5511, 0.7797], ["O", 0.8167, 0.2805, 0.918], ["N", 0.4177, 0.441, 0.8827], ["Si", 0.5809, 0.7869, 0.6377], ["N", 0.7141, 0.5759, 0.866], ["O", 0.5135, 0.9968, 0.6109], ["N", 0.4341, 0.0623, 0.8483], ["N", 0.649, 0.9878, 0.9074], ["Si", 0.1779, 0.8381, 0.6476], ["O", 0.9225, 0.5842, 0.7011], ["O", 0.4072, 0.8031, 0.9293], ["N", 0.4719, 0.3653, 0.8363], ["Si", 0.8385, 0.3501, 0.8449], ["Si", 0.3144, 0.7038, 0.7945], ["Si", 0.8796, 0.3618, 0.7412], ["N", 0.5573, 0.171, 0.656], ["Si", 0.3698, 0.0602, 0.8824], ["Si", 0.3459, 0.269, 0.8975], ["O", 0.8293, 0.1925, 0.9659], ["Si", 0.8254, 0.3286, 0.9506], ["O", 0.018, 0.7361, 0.8803], ["O", 0.9543, 0.9404, 0.6143], ["Si", 0.7954, 0.4185, 0.7852], ["Si", 0.5697, 0.5786, 0.6659], ["Si", 0.1602, 0.7316, 0.8899], ["N", 0.9667, 0.4857, 0.9634], ["O", 0.6241, 0.3363, 0.7767], ["B", 0.6911, 0.0489, 0.7826], ["O", 0.133, 0.6482, 0.9206], ["O", 0.8569, 0.75, 0.7286], ["O", 0.6139, 0.5696, 0.9207], ["N", 0.1571, 0.56, 0.8096], ["N", 0.2222, 0.4978, 0.6758], ["N", 0.8248, 0.0591, 0.7866], ["Si", 0.2835, 0.8195, 0.7343], ["N", 0.3054, 0.4782, 0.8387], ["Si", 0.5387, 0.2807, 0.6348]]}, "structure_after_r2scan": {"lattice_angstrom": [[9.228, 5.328, 0.0], [-9.228, 5.328, 0.0], [0.0, 0.0, 47.445]], "sites_fractional": [["Si", 0.0037, 0.4991, 0.5777], ["Si", 0.1715, 0.8338, 0.5791], ["Si", 0.99, 0.9872, 0.5808], ["Si", 0.1741, 0.341, 0.5815], ["Si", 0.3608, 0.6773, 0.5778], ["Si", 0.3375, 0.1684, 0.5794], ["Si", 0.5042, 0.5002, 0.573], ["Si", 0.6478, 0.822, 0.5761], ["Si", 0.5031, 0.002, 0.5774], ["Si", 0.6675, 0.3346, 0.5761], ["Si", 0.8323, 0.663, 0.575], ["Si", 0.83, 0.1725, 0.5784], ["C", 0.1761, 0.6675, 0.5671], ["C", 0.3348, 0.0017, 0.5654], ["C", 0.1635, 0.1641, 0.5687], ["C", 0.3366, 0.5013, 0.5645], ["C", 0.501, 0.8419, 0.5607], ["C", 0.5007, 0.3316, 0.5632], ["C", 0.6689, 0.668, 0.5624], ["C", 0.827, 0.9975, 0.568], ["C", 0.6662, 0.1683, 0.5635], ["C", 0.8368, 0.4992, 0.5636], ["C", 0.0024, 0.8316, 0.5647], ["C", 0.0048, 0.333, 0.5654], ["Si", 0.1695, 0.667, 0.5255], ["Si", 0.3336, 0.0005, 0.5252], ["Si", 0.1653, 0.1656, 0.5263], ["Si", 0.3334, 0.5002, 0.5244], ["Si", 0.4995, 0.8351, 0.5228], ["Si", 0.5, 0.3331, 0.5239], ["Si", 0.6665, 0.6666, 0.5233], ["Si", 0.8317, 0.9994, 0.5257], ["Si", 0.6662, 0.1666, 0.5243], ["Si", 0.8341, 0.4994, 0.5242], ["Si", 0.0013, 0.8337, 0.5248], ["Si", 0.0014, 0.3329, 0.5252], ["C", 0.1667, 0.5, 0.5114], ["C", 0.3333, 0.8333, 0.5114], ["C", 0.1667, 1.0, 0.5114], ["C", 0.3333, 0.3333, 0.5114], ["C", 0.5, 0.6667, 0.5114], ["C", 0.5, 0.1667, 0.5114], ["C", 0.6667, 0.5, 0.5114], ["C", 0.8333, 0.8333, 0.5114], ["C", 0.6667, 1.0, 0.5114], ["C", 0.8333, 0.3333, 0.5114], ["C", 0.0, 0.6667, 0.5114], ["C", 0.0, 0.1667, 0.5114], ["Si", 0.1667, 0.5, 0.4715], ["Si", 0.3333, 0.8333, 0.4715], ["Si", 0.1667, 1.0, 0.4715], ["Si", 0.3333, 0.3333, 0.4715], ["Si", 0.5, 0.6667, 0.4715], ["Si", 0.5, 0.1667, 0.4715], ["Si", 0.6667, 0.5, 0.4715], ["Si", 0.8333, 0.8333, 0.4715], ["Si", 0.6667, 1.0, 0.4715], ["Si", 0.8333, 0.3333, 0.4715], ["Si", 0.0, 0.6667, 0.4715], ["Si", 0.0, 0.1667, 0.4715], ["C", 0.1667, 0.6667, 0.4582], ["C", 0.3333, 0.0, 0.4582], ["C", 0.1667, 0.1667, 0.4582], ["C", 0.3333, 0.5, 0.4582], ["C", 0.5, 0.8333, 0.4582], ["C", 0.5, 0.3333, 0.4582], ["C", 0.6667, 0.6667, 0.4582], ["C", 0.8333, 0.0, 0.4582], ["C", 0.6667, 0.1667, 0.4582], ["C", 0.8333, 0.5, 0.4582], ["C", 0.0, 0.8333, 0.4582], ["C", 0.0, 0.3333, 0.4582], ["Si", 0.1667, 0.6667, 0.4184], ["Si", 0.3333, 0.0, 0.4184], ["Si", 0.1667, 0.1667, 0.4184], ["Si", 0.3333, 0.5, 0.4184], ["Si", 0.5, 0.8333, 0.4184], ["Si", 0.5, 0.3333, 0.4184], ["Si", 0.6667, 0.6667, 0.4184], ["Si", 0.8333, 0.0, 0.4184], ["Si", 0.6667, 0.1667, 0.4184], ["Si", 0.8333, 0.5, 0.4184], ["Si", 0.0, 0.8333, 0.4184], ["Si", 0.0, 0.3333, 0.4184], ["C", 1.0, 0.5, 0.4052], ["C", 0.1667, 0.8333, 0.4052], ["C", 0.0, 0.0, 0.4052], ["C", 0.1667, 0.3333, 0.4052], ["C", 0.3333, 0.6667, 0.4052], ["C", 0.3333, 0.1667, 0.4052], ["C", 0.5, 0.5, 0.4052], ["C", 0.6667, 0.8333, 0.4052], ["C", 0.5, 1.0, 0.4052], ["C", 0.6667, 0.3333, 0.4052], ["C", 0.8333, 0.6667, 0.4052], ["C", 0.8333, 0.1667, 0.4052], ["Si", 1.0, 0.5, 0.3653], ["Si", 0.1667, 0.8333, 0.3653], ["Si", 0.0, 0.0, 0.3653], ["Si", 0.1667, 0.3333, 0.3653], ["Si", 0.3333, 0.6667, 0.3653], ["Si", 0.3333, 0.1667, 0.3653], ["Si", 0.5, 0.5, 0.3653], ["Si", 0.6667, 0.8333, 0.3653], ["Si", 0.5, 1.0, 0.3653], ["Si", 0.6667, 0.3333, 0.3653], ["Si", 0.8333, 0.6667, 0.3653], ["Si", 0.8333, 0.1667, 0.3653], ["C", 0.1667, 0.6667, 0.352], ["C", 0.3333, 0.0, 0.352], ["C", 0.1667, 0.1667, 0.352], ["C", 0.3333, 0.5, 0.352], ["C", 0.5, 0.8333, 0.352], ["C", 0.5, 0.3333, 0.352], ["C", 0.6667, 0.6667, 0.352], ["C", 0.8333, 0.0, 0.352], ["C", 0.6667, 0.1667, 0.352], ["C", 0.8333, 0.5, 0.352], ["C", 0.0, 0.8333, 0.352], ["C", 0.0, 0.3333, 0.352], ["H", 0.1667, 0.6667, 0.3295], ["H", 0.3333, 0.0, 0.3295], ["H", 0.1667, 0.1667, 0.3295], ["H", 0.3333, 0.5, 0.3295], ["H", 0.5, 0.8333, 0.3295], ["H", 0.5, 0.3333, 0.3295], ["H", 0.6667, 0.6667, 0.3295], ["H", 0.8333, 0.0, 0.3295], ["H", 0.6667, 0.1667, 0.3295], ["H", 0.8333, 0.5, 0.3295], ["H", 0.0, 0.8333, 0.3295], ["H", 0.0, 0.3333, 0.3295], ["Si", 0.9928, 0.495, 0.0], ["Si", 0.1606, 0.8247, 0.9983], ["Si", 0.0053, 0.0043, 0.9988], ["Si", 0.1694, 0.3326, 0.001], ["Si", 0.3238, 0.6579, 0.0015], ["Si", 0.3338, 0.1666, 0.0014], ["Si", 0.5074, 0.5017, 0.0003], ["Si", 0.6598, 0.8371, 0.9977], ["Si", 0.4993, 0.0045, 0.9983], ["Si", 0.6625, 0.3342, 0.0002], ["Si", 0.8312, 0.6688, 0.0006], ["Si", 0.8331, 0.1699, 0.0004], ["C", 0.1602, 0.662, 0.0141], ["C", 0.3301, 0.9961, 0.012], ["C", 0.1673, 0.1663, 0.0145], ["C", 0.3368, 0.4989, 0.0133], ["C", 0.4937, 0.8333, 0.0118], ["C", 0.4991, 0.3321, 0.0143], ["C", 0.6668, 0.6745, 0.013], ["C", 0.8329, 0.0006, 0.0108], ["C", 0.665, 0.1676, 0.0132], ["C", 0.8288, 0.4991, 0.014], ["C", 0.0006, 0.8355, 0.0122], ["C", 0.0013, 0.3333, 0.0132], ["Si", 0.1648, 0.6657, 0.0532], ["Si", 0.3325, 0.9984, 0.0525], ["Si", 0.1668, 0.1663, 0.0535], ["Si", 0.3343, 0.4995, 0.0531], ["Si", 0.4988, 0.8336, 0.0524], ["Si", 0.5003, 0.3331, 0.0535], ["Si", 0.6668, 0.6689, 0.0527], ["Si", 0.8333, 0.9995, 0.0521], ["Si", 0.6659, 0.167, 0.053], ["Si", 0.8321, 0.4993, 0.0532], ["Si", 0.0006, 0.834, 0.0525], ["Si", 0.0004, 0.3337, 0.053], ["C", 0.1667, 0.5, 0.0662], ["C", 0.3333, 0.8333, 0.0662], ["C", 0.1667, 1.0, 0.0662], ["C", 0.3333, 0.3333, 0.0662], ["C", 0.5, 0.6667, 0.0662], ["C", 0.5, 0.1667, 0.0662], ["C", 0.6667, 0.5, 0.0662], ["C", 0.8333, 0.8333, 0.0662], ["C", 0.6667, 1.0, 0.0662], ["C", 0.8333, 0.3333, 0.0662], ["C", 0.0, 0.6667, 0.0662], ["C", 0.0, 0.1667, 0.0662], ["Si", 0.1667, 0.5, 0.1061], ["Si", 0.3333, 0.8333, 0.1061], ["Si", 0.1667, 1.0, 0.1061], ["Si", 0.3333, 0.3333, 0.1061], ["Si", 0.5, 0.6667, 0.1061], ["Si", 0.5, 0.1667, 0.1061], ["Si", 0.6667, 0.5, 0.1061], ["Si", 0.8333, 0.8333, 0.1061], ["Si", 0.6667, 1.0, 0.1061], ["Si", 0.8333, 0.3333, 0.1061], ["Si", 0.0, 0.6667, 0.1061], ["Si", 0.0, 0.1667, 0.1061], ["C", 0.1667, 0.6667, 0.1194], ["C", 0.3333, 0.0, 0.1194], ["C", 0.1667, 0.1667, 0.1194], ["C", 0.3333, 0.5, 0.1194], ["C", 0.5, 0.8333, 0.1194], ["C", 0.5, 0.3333, 0.1194], ["C", 0.6667, 0.6667, 0.1194], ["C", 0.8333, 0.0, 0.1194], ["C", 0.6667, 0.1667, 0.1194], ["C", 0.8333, 0.5, 0.1194], ["C", 0.0, 0.8333, 0.1194], ["C", 0.0, 0.3333, 0.1194], ["Si", 0.1667, 0.6667, 0.1592], ["Si", 0.3333, 0.0, 0.1592], ["Si", 0.1667, 0.1667, 0.1592], ["Si", 0.3333, 0.5, 0.1592], ["Si", 0.5, 0.8333, 0.1592], ["Si", 0.5, 0.3333, 0.1592], ["Si", 0.6667, 0.6667, 0.1592], ["Si", 0.8333, 0.0, 0.1592], ["Si", 0.6667, 0.1667, 0.1592], ["Si", 0.8333, 0.5, 0.1592], ["Si", 0.0, 0.8333, 0.1592], ["Si", 0.0, 0.3333, 0.1592], ["C", 1.0, 0.5, 0.1724], ["C", 0.1667, 0.8333, 0.1724], ["C", 0.0, 0.0, 0.1724], ["C", 0.1667, 0.3333, 0.1724], ["C", 0.3333, 0.6667, 0.1724], ["C", 0.3333, 0.1667, 0.1724], ["C", 0.5, 0.5, 0.1724], ["C", 0.6667, 0.8333, 0.1724], ["C", 0.5, 1.0, 0.1724], ["C", 0.6667, 0.3333, 0.1724], ["C", 0.8333, 0.6667, 0.1724], ["C", 0.8333, 0.1667, 0.1724], ["Si", 1.0, 0.5, 0.2123], ["Si", 0.1667, 0.8333, 0.2123], ["Si", 0.0, 0.0, 0.2123], ["Si", 0.1667, 0.3333, 0.2123], ["Si", 0.3333, 0.6667, 0.2123], ["Si", 0.3333, 0.1667, 0.2123], ["Si", 0.5, 0.5, 0.2123], ["Si", 0.6667, 0.8333, 0.2123], ["Si", 0.5, 1.0, 0.2123], ["Si", 0.6667, 0.3333, 0.2123], ["Si", 0.8333, 0.6667, 0.2123], ["Si", 0.8333, 0.1667, 0.2123], ["C", 0.1667, 0.6667, 0.2256], ["C", 0.3333, 0.0, 0.2256], ["C", 0.1667, 0.1667, 0.2256], ["C", 0.3333, 0.5, 0.2256], ["C", 0.5, 0.8333, 0.2256], ["C", 0.5, 0.3333, 0.2256], ["C", 0.6667, 0.6667, 0.2256], ["C", 0.8333, 0.0, 0.2256], ["C", 0.6667, 0.1667, 0.2256], ["C", 0.8333, 0.5, 0.2256], ["C", 0.0, 0.8333, 0.2256], ["C", 0.0, 0.3333, 0.2256], ["H", 0.1667, 0.6667, 0.2481], ["H", 0.3333, 0.0, 0.2481], ["H", 0.1667, 0.1667, 0.2481], ["H", 0.3333, 0.5, 0.2481], ["H", 0.5, 0.8333, 0.2481], ["H", 0.5, 0.3333, 0.2481], ["H", 0.6667, 0.6667, 0.2481], ["H", 0.8333, 0.0, 0.2481], ["H", 0.6667, 0.1667, 0.2481], ["H", 0.8333, 0.5, 0.2481], ["H", 0.0, 0.8333, 0.2481], ["H", 0.0, 0.3333, 0.2481], ["N", 0.4407, 0.1696, 0.9111], ["O", 0.9645, 0.2922, 0.6532], ["N", 0.6552, 0.3289, 0.9599], ["O", 0.6386, 0.8578, 0.9632], ["Si", 0.4874, 0.9324, 0.8365], ["Si", 0.189, 0.1812, 0.9529], ["Si", 0.2489, 0.719, 0.9462], ["Si", 0.8733, 0.7782, 0.632], ["O", 0.5966, 0.7294, 0.8913], ["N", 0.1891, 0.2263, 0.6594], ["N", 0.3564, 0.8438, 0.6559], ["Si", 0.2241, 0.4339, 0.8039], ["Si", 0.88, 0.3459, 0.6322], ["N", 0.5559, 0.9812, 0.8033], ["O", 0.8972, 0.4554, 0.8694], ["O", 0.9925, 0.4816, 0.6119], ["Si", 0.5588, 0.1208, 0.7332], ["Si", 0.7219, 0.1449, 0.8946], ["N", 0.2688, 0.1309, 0.8703], ["N", 0.8385, 0.5534, 0.9205], ["O", 0.5676, 0.8854, 0.8604], ["O", 0.2061, 0.0796, 0.7583], ["N", 0.3722, 0.9788, 0.7222], ["O", 0.2069, 0.2138, 0.9197], ["O", 0.2872, 0.6259, 0.968], ["Si", 0.9365, 0.6445, 0.7327], ["N", 0.6514, 0.943, 0.6548], ["N", 0.5095, 0.0294, 0.9605], ["N", 0.3679, 0.5711, 0.7848], ["O", 0.7283, 0.236, 0.7231], ["B", 0.379, 0.4096, 0.8515], ["O", 0.2781, 0.8799, 0.8933], ["N", 0.1215, 0.2616, 0.7915], ["O", 0.1065, 0.7616, 0.7372], ["N", 0.4054, 0.351, 0.7724], ["O", 0.6098, 0.5669, 0.6983], ["Si", 0.1239, 0.0652, 0.6757], ["N", 0.2159, 0.3759, 0.6178], ["N", 0.7164, 0.7448, 0.6512], ["Si", 0.1336, 0.3477, 0.6524], ["O", 0.1988, 0.984, 0.6599], ["N", 0.8693, 0.3023, 0.7766], ["Si", 0.7659, 0.9047, 0.6756], ["O", 0.1941, 0.6115, 0.8727], ["N", 0.5905, 0.025, 0.7576], ["O", 0.7003, 0.8368, 0.7064], ["O", 0.2607, 0.1143, 0.81], ["Si", 0.5607, 0.9192, 0.9415], ["O", 0.5474, 0.5025, 0.9678], ["N", 0.7645, 0.4159, 0.821], ["N", 0.7119, 0.1781, 0.8623], ["N", 0.9756, 0.7476, 0.6537], ["Si", 0.6427, 0.474, 0.8316], ["O", 0.1754, 0.8336, 0.6131], ["O", 0.4645, 0.6509, 0.6611], ["O", 0.0422, 0.0346, 0.9645], ["Si", 0.2929, 0.6808, 0.6742], ["O", 0.8358, 0.4375, 0.654], ["N", 0.1425, 0.7806, 0.9621], ["N", 0.8641, 0.5011, 0.7541], ["N", 0.3504, 0.7628, 0.8278], ["O", 0.5934, 0.6312, 0.7513], ["Si", 0.2409, 0.1994, 0.7829], ["O", 0.932, 0.2818, 0.8284], ["Si", 0.2423, 0.5946, 0.8418], ["N", 0.8341, 0.6574, 0.965], ["Si", 0.2988, 0.0901, 0.7299], ["Si", 0.6872, 0.6938, 0.7233], ["B", 0.6001, 0.8573, 0.8861], ["O", 0.6642, 0.3413, 0.6105], ["B", 0.4757, 0.9343, 0.7768], ["O", 0.1842, 0.0881, 0.7071], ["O", 0.8142, 0.2024, 0.6117], ["N", 0.5224, 0.7307, 0.605], ["Si", 0.8513, 0.5655, 0.8841], ["Si", 0.6879, 0.5235, 0.9461], ["N", 0.3362, 0.8116, 0.7692], ["Si", 0.3595, 0.1611, 0.8381], ["Si", 0.1646, 0.4943, 0.7096], ["N", 0.3385, 0.1719, 0.9648], ["N", 0.4749, 0.2276, 0.7353], ["O", 0.1791, 0.3162, 0.9669], ["Si", 0.5212, 0.0013, 0.647], ["N", 0.2806, 0.6792, 0.7113], ["O", 0.6268, 0.5705, 0.8049], ["N", 0.0283, 0.375, 0.7258], ["Si", 0.5761, 0.5665, 0.889], ["Si", 0.3182, 0.3038, 0.6336], ["O", 0.9417, 0.9923, 0.6752], ["N", 0.3689, 0.201, 0.6149], ["Si", 0.478, 0.1676, 0.9469], ["B", 0.5023, 0.304, 0.7609], ["Si", 0.9677, 0.6343, 0.9474], ["O", 0.8075, 0.6512, 0.6087], ["N", 0.4975, 0.4133, 0.6471], ["Si", 0.947, 0.5919, 0.6683], ["O", 0.1247, 0.6539, 0.6617], ["Si", 0.9353, 0.2133, 0.797], ["Si", 0.504, 0.536, 0.7796], ["O", 0.801, 0.2678, 0.918], ["N", 0.4045, 0.4252, 0.8821], ["Si", 0.5762, 0.7778, 0.6383], ["N", 0.7023, 0.5574, 0.866], ["O", 0.5106, 0.9908, 0.6112], ["N", 0.4247, 0.0458, 0.8488], ["N", 0.6456, 0.9747, 0.9085], ["Si", 0.1756, 0.8299, 0.6478], ["O", 0.9224, 0.5723, 0.7013], ["O", 0.4024, 0.7964, 0.9299], ["N", 0.4615, 0.3473, 0.8365], ["Si", 0.8271, 0.33, 0.845], ["Si", 0.3032, 0.687, 0.7947], ["Si", 0.877, 0.3462, 0.7414], ["N", 0.556, 0.1637, 0.6564], ["Si", 0.3588, 0.0443, 0.8823], ["Si", 0.3363, 0.2551, 0.8969], ["O", 0.8261, 0.1899, 0.9663], ["Si", 0.8197, 0.3232, 0.9503], ["O", 0.0084, 0.7184, 0.8795], ["O", 0.9505, 0.9351, 0.6148], ["Si", 0.7855, 0.3996, 0.7852], ["Si", 0.5665, 0.5687, 0.6661], ["Si", 0.1506, 0.7151, 0.8893], ["N", 0.9606, 0.4797, 0.9636], ["O", 0.6147, 0.3203, 0.7769], ["B", 0.6798, 0.0336, 0.7839], ["O", 0.1256, 0.6404, 0.9211], ["O", 0.8513, 0.7343, 0.7294], ["O", 0.5879, 0.5186, 0.9202], ["N", 0.1468, 0.5408, 0.8094], ["N", 0.2144, 0.4878, 0.6758], ["N", 0.8144, 0.0438, 0.7882], ["Si", 0.2772, 0.8063, 0.7348], ["N", 0.2916, 0.4588, 0.8386], ["Si", 0.5347, 0.2718, 0.635]]}, "definitions": "The barrier for holes is the channel's valence edge less the insulator's, and that for electrons is the insulator's conduction edge less the channel's. By our own rule, the glass's valence edge passes over one filled level for every 20 anions, which in oxides usually puts it 0.2 to 0.7 eV under the highest, and with nitrogen can put it further. Its conduction edge passes over up to as many empty levels that are spread over fewer than ten atoms.", "run_times": ["r²SCAN and HSE06 on the channel's crystal (8 atoms): 8 s on 16 vCPUs (Intel Xeon).", "melt, quench and vibrations of the glass with PET-MAD, 6 runs (128 atoms): 1,147 to 2,324 s each on 4 vCPUs (AMD EPYC, Intel Xeon).", "r²SCAN relaxation of the glass in the DFT code, 6 runs (128 atoms): 205 to 274 s each on 16 vCPUs (AMD EPYC, Intel Xeon).", "levels of the glass in the DFT code, once with HSE06 and twice with dielectric-dependent PBE0, 6 runs (128 atoms): 194 to 279 s each on 16 vCPUs (AMD EPYC, Intel Xeon).", "melt and quench of the insulator on the channel with PET-MAD, 10 runs (303 atoms): 920 to 2,549 s each on 16 vCPUs (AMD EPYC, Intel Xeon).", "r²SCAN relaxation of the stack in the DFT code, 10 runs (399 atoms): 136 to 517 s each on 16 vCPUs (AMD EPYC, Intel Xeon)."]}